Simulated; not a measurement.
{"formula": "AgPdF6", "space_group": "P-1", "property": "refractive index and optical absorption", "method": {"name": "r²SCAN by independent particles, moved to HSE06's gap, without excitons, local fields, phonons or spin–orbit coupling", "program": "dft", "known_error": "We have no test on magnets, and in our tests on 54 other crystals with direct gaps over 1.2 eV, it missed the refractive index measured below the gap by 3% on average."}, "notes": ["The onsets share the error of HSE06's gap. We have no test on such magnets, and in our tests on 44 magnetic insulators of 3d metals HSE06 missed the measured gap by 0.7 eV on average.", "The remaining notes are on the crystal's structure and ground state.", "A measured crystal that otherwise matches it is reported with a distortion to a lower symmetry, which the calculated one lacks.", "r²SCAN can choose the wrong magnetic order, or give one to a crystal that really has none."], "caution": "Some of these results are doubtful; see the notes after them.", "structure": {"cell": {"a": 4.959, "b": 4.984, "c": 5.42, "alpha": 90.7, "beta": 113, "gamma": 117.7}, "sites": [["Ag", "1a", 0, 0, 0], ["Pd", "1g", 0, 0.5, 0.5], ["F", "2i", 0.157, 0.2617, 0.7302], ["F", "2i", 0.1753, 0.4327, 0.2604], ["F", "2i", 0.4261, 0.8679, 0.7263]], "relaxed_in": "r²SCAN", "starting_structure": "a calculated one from the Alexandria database"}, "values": {"refractive_index_at_long_wavelengths": 2.08, "electronic_permittivity": 4.32, "refractive_index_at_589_nm": 2.35, "refractive_index_at_589_nm_by_polarisation": {"at 22° from a": 2.13, "at 22° from b": 2.43, "at 17° from c": 2.47}, "birefringence_at_long_wavelengths": 0.212, "birefringence_at_589_nm": 0.345, "abbe_number": null, "onset_of_direct_absorption_at_1_per_μm_eV": 2.22, "onset_above_band_gap_eV": 0.19, "onset_of_direct_absorption_at_10_per_μm_eV": 2.65, "direct_absorption_at_589_nm_per_μm": 0.56, "efficiency_of_an_ideal_solar_cell_0.5_μm_thick_by_direct_absorption_percent": 18.3}, "ground_state": {"method": "r²SCAN", "program": "dft", "energy_above_hull_meV_per_atom": 5, "magnetic_order": "antiferromagnetic", "kind_of_order_is_decided_in_this_method": false}, "notes_on_the_results": {"notes": ["Every transition is moved up by 1.57 eV, which makes the least direct gap 2.04 eV, as in HSE06. That is also its band gap.", "The transition across r²SCAN's least direct gap is forbidden or nearly so: its Kane energy 2|p|²/m is under 0.01 eV. No transition at that point up to 3.0 eV higher has a mean Kane energy of 1 eV.", "Some polarisation reaches 1 per μm at 2.08 eV, and at 2.26 eV all of them do, a spread of 0.18 eV. The first polarisation lies at 50° from b and the last at 26° from a, 54° apart. In between, the strongest absorption falls back to 1.3 per μm, at 2.20 eV.", "Up to 9 eV, the mean ε₂, smoothed, has peaks of 2.9 at 3.1 eV, 7.3 at 4.1 eV and 3.8 at 6.4 eV.", "Light of 589 nm lies above the direct gap, so the index there is the real part of a complex one, which we haven't tested and which can change fast with the wavelength. The mean index rises by 0.2715 from 656 to 486 nm, for an Abbe number of 5.0, which doesn't count, since the crystal absorbs at or near those wavelengths.", "Sunlight (AM1.5G) offers 13.8 mA/cm² above the band gap of 2.04 eV, of which a film 500 nm thick on a mirror, with no reflection at its front, absorbs 11.5. With only the radiative loss of a perfect absorber with that gap, a film's efficiency would be 18.3%. That is as uncertain as the absorption near the edge.", "The shift exceeds the gap that it corrects, so the strength of the absorption near the edge is uncertain. Where that absorption is strong, the index is uncertain too, even at long wavelengths. In a magnet one shift for all transitions is crude, and those within an ion's own shell, which colour many such crystals, are missing.", "The remaining notes are on the crystal's structure and ground state.", "The crystal's relaxation began in space group R-3 with 8 atoms in the primitive cell, and didn't keep that symmetry.", "The crystal lies 5 meV per atom above another structure of this formula, one from the Materials Project in space group P-1 too but with its atoms arranged differently.", "The magnetic order is undecided, since the lowest states are too close to rank with confidence.", "Without a U, the gap in r²SCAN of a compound with moments on an open d shell can be several times too narrow."]}, "run_times": {"this_property": ["HSE06 single point with band energies (16 atoms, 36 k-points, bands at 4 k-points, spin-polarised): 61 s on 16 vCPUs (AMD EPYC).", "r²SCAN single point with independent-particle optics, 2 runs (16 atoms, 192 k-points, spin-polarised): 30 s (1 k-point for the optics, 29 empty bands) and 11 min (57 empty bands) on 16 vCPUs (AMD EPYC).", "Together these used 3.5 vCPU-hours."]}}